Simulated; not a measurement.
{"property": "segregation of a dopant, solute or vacancy to a planar fault", "host": "Au", "host_structure": "fcc", "fault": "coherent twin boundary on (1 1 1)", "guest": "Pt on a site of Au", "series": ["Guests on sites of Au at the coherent twin boundary on (1 1 1) in fcc Au"], "definition": "A segregation energy is that of the cell with the guest at a site, less that with it at the reference, 7.2 Å from the fault's middle. A negative one means that the fault binds the guest.", "method": "r²SCAN in VASP 6.6.1, with plane waves and PAW, in a fixed periodic cell of 168 sites, in which the faults lie 17 Å apart and the guest 10.1 Å from its images. The learned potential PET-MAD, which knows no charge, relaxed 12 starts, with the guest or its neighbours pushed off each site. r²SCAN relaxed every atom, from each ideal site, with no shake to break a start's symmetry. It took the PAW files Au and Pt, and our own optimiser moved the atoms. Any Bader charges are critic2's, on VASP's grid, and any moments are within the PAW spheres. The plane waves had a cutoff of 350 eV, with Gaussian smearing of 0.2 eV, and energies are taken to zero width. It was relaxed on 4×4×1 k-points, and its energy is on 6×6×2. Each final structure was run with and without spin, on the coarser mesh, and the lower state kept. PBEsol and RPBE repeated the main sites as single points on r²SCAN's structures, at 350 and 350 eV. The structures were scaled by 0.989 for PBEsol and 1.017 for RPBE, which brings the pure host to that functional's own volume. There is no spin–orbit coupling, and no vibration or temperature. Neighbours are listed out to 3.56 Å, or to 1.22 times the nearest one's distance if that is more. The clean fault's and the perfect crystal's values are from smaller cells, with their own meshes and cutoffs.", "known_errors": "No segregation energy has been checked directly. The changes that they imply in an intrinsic fault's energy missed their check against four measured alloys of Cu and Ag, with 5 to 10% of solute: all fell, as measured, but the median error was 75% (8 mJ/m²), and the three of Cu fell too far. Wider or longer cells, or denser k-meshes, moved the energies of ten substitutional solutes in nonmagnetic elemental metals by 0.005 eV (5%) on average, and at most by 0.02. Larger cells weren't tried in compounds. A search with three times the starts and no symmetry changed one of 13 cases drawn at random, none of them an interstitial, by over 0.01 eV. That was Ni in TiN, by 0.06, which can leave its site in several directions. A metal's expansion is an estimate, corrected by the finer mesh's stress and a guessed stiffness, and can differ by 0.05 Å from its relaxed structure's. Any checks and tests that are quoted were made in another program, our DFT code, on like cells. On six nonmagnetic solutes in metals, the two programs' segregation energies differed on average by 0.005 eV (6%) in r²SCAN, and 0.006 (9%) in PBEsol and RPBE.", "segregation_energy_on_the_site_nearest_the_fault's_middle_eV": {"r2SCAN": 0.037, "PBEsol": 0.038, "RPBE": 0.032}, "agreement": "The methods agree on the sign. They span 0.006, or 17% of their mean size.", "lowest_site_near_the_fault": {"height_ang": -2.39, "segregation_energy_eV": {"r2SCAN": 0.023, "PBEsol": 0.024, "RPBE": 0.02}}, "sites": [{"height_ang": 0.0, "segregation_energy_eV": {"r2SCAN": 0.037, "PBEsol": 0.038, "RPBE": 0.032}, "r2SCAN": {"without_the_guest": {"stacking": "hexagonal", "neighbours_ang": "6 Au at 2.918, 6 Au at 2.928"}, "neighbours_ang": "6 Au at 2.896, 6 Au at 2.905", "move_off_the_site_ang": 0.0, "bader_charge_e": -0.1, "segregation_on_the_coarser_mesh_eV": 0.025}}, {"height_ang": -2.39, "segregation_energy_eV": {"r2SCAN": 0.023, "PBEsol": 0.024, "RPBE": 0.02}, "r2SCAN": {"without_the_guest": {"stacking": "cubic", "neighbours_ang": "9 Au at 2.918, 3 Au at 2.928"}, "neighbours_ang": "3 Au at 2.887, 6 Au at 2.898, 3 Au at 2.907", "move_off_the_site_ang": 0.01, "bader_charge_e": -0.1, "segregation_on_the_coarser_mesh_eV": 0.015}}, {"height_ang": -4.78, "segregation_energy_eV": {"r2SCAN": 0.004}, "r2SCAN": {"without_the_guest": {"stacking": "cubic", "neighbours_ang": "12 Au at 2.918"}, "neighbours_ang": "12 Au at 2.896", "move_off_the_site_ang": 0.0, "bader_charge_e": -0.1, "segregation_on_the_coarser_mesh_eV": 0.003}}, {"height_ang": -7.16, "role": "the reference", "stands_at_eV": 0.0, "r2SCAN": {"without_the_guest": {"stacking": "cubic", "neighbours_ang": "12 Au at 2.918"}, "neighbours_ang": "12 Au at 2.895", "move_off_the_site_ang": 0.0, "bader_charge_e": -0.1}}], "change_in_the_fault's_energy_for_each_percent_of_those_sites_mJ_per_m2": {"about": "It's an estimate for dilute guests spread at random, with no segregation. One part sums the energies on the 3 atomic planes of Au nearest the fault, and is uncertain by about 0.3, from the reference alone. The other is from the clean fault's energies in our DFT code under biaxial strains of ±2%, as each per cent changes the lattice by −0.055%, taken as alike along all axes.", "r2SCAN": 1.4, "its_parts": {"from_the_sites": 1.8, "from_the_lattice": -0.4}}, "relaxation_volume_at_the_reference_from_the_cell's_pressure_r2SCAN_ang3": -2.9, "clean_fault_r2SCAN": {"energy_mJ_per_m2": 14.7, "expansion_along_the_normal_ang": 0.02, "volume_for_each_site_ang3": 17.6}, "perfect_crystal_r2SCAN": {"space_group": "Fm-3m (225)", "unstrained_cell_to_which_the_indices_refer": {"a_ang": 4.127, "b_ang": 4.127, "c_ang": 4.127, "alpha": 90.0, "beta": 90.0, "gamma": 90.0}, "bulk_modulus_at_fixed_shape_and_sites_GPa": 155}, "structures_r2SCAN": {"about": "The atoms are those nearest the guest, in Å from it, with z along the fault's normal.", "cell_ang": [[8.754, -5.054, 0.0], [0.0, 10.108, 0.0], [0.0, 0.0, 33.417]], "at_a_height_of_0.0_ang": ["Pt 0.000 0.000 0.000", "Au 1.445 2.510 0.000", "Au 2.896 -0.003 0.000", "Au -1.451 -2.506 0.000", "Au 1.451 -2.506 0.000", "Au -2.896 -0.003 0.000", "Au -1.445 2.510 0.000", "Au 1.447 0.836 -2.376", "Au 1.447 0.836 2.376", "Au 0.000 -1.671 -2.376", "Au 0.000 -1.671 2.376", "Au -1.447 0.836 -2.376", "Au -1.447 0.836 2.376", "Au -2.925 -1.689 -2.396", "Au -2.925 -1.689 2.396", "Au 2.925 -1.689 -2.396", "Au 2.925 -1.689 2.396", "Au 0.000 3.377 -2.396", "Au 0.000 3.377 2.396", "Au 4.376 2.526 0.000", "Au 0.000 -5.052 0.000", "Au -4.376 2.526 0.000", "Au 2.912 3.367 -2.390", "Au 2.912 3.367 2.390", "Au 4.372 0.839 -2.390", "Au 4.372 0.839 2.390", "Au -1.460 -4.206 -2.390", "Au -1.460 -4.206 2.390", "Au 1.460 -4.206 -2.390", "Au 1.460 -4.206 2.390"], "at_the_reference": ["Pt 0.000 0.000 0.000", "Au -1.447 -0.836 2.362", "Au 1.447 -0.836 2.362", "Au 0.000 1.671 2.362", "Au 1.447 0.836 -2.362", "Au 0.000 -1.671 -2.362", "Au -1.447 0.836 -2.362", "Au 1.449 2.509 -0.001", "Au 2.897 0.000 -0.001", "Au -1.449 -2.509 -0.001", "Au 1.449 -2.509 -0.001", "Au -2.897 0.000 -0.001", "Au -1.449 2.509 -0.001", "Au 2.928 1.691 2.385", "Au -2.928 -1.691 -2.386", "Au 0.000 -3.381 2.385", "Au 2.928 -1.691 -2.386", "Au -2.928 1.691 2.385", "Au 0.000 3.381 -2.386", "Au -4.372 -0.837 2.377", "Au 2.911 3.367 -2.378", "Au -2.911 -3.367 2.377", "Au 4.372 0.837 -2.378", "Au -1.461 -4.205 -2.378", "Au 2.911 -3.367 2.377", "Au 1.461 -4.205 -2.378", "Au 4.372 -0.837 2.377", "Au -4.372 0.837 -2.378", "Au -1.461 4.204 2.377", "Au -2.911 3.367 -2.378"]}, "run_times": ["r²SCAN relaxation of the perfect crystal, in VASP (1 atoms): 424 s on 16 vCPUs (AMD EPYC).", "r²SCAN relaxation of a fault, with single points of it and of the perfect crystal, in VASP (14 atoms): 2,223 s on 32 vCPUs (AMD EPYC).", "a search of a guest's sites and forms on the learned potential PET-MAD (168 atoms): 53 s on 16 vCPUs (AMD EPYC).", "r²SCAN runs of the wide cell without a guest, in VASP, 2 runs (168 atoms): 4,683 to 20,557 s each on 32 vCPUs (AMD EPYC).", "r²SCAN relaxation and single point of a guest at one site, in VASP, 4 runs (168 atoms): 12,267 to 29,274 s each on 32 vCPUs (AMD EPYC, Intel Xeon).", "PBEsol search for the perfect crystal's volume, in VASP (1 atoms): 59 s on 16 vCPUs (Intel Xeon).", "PBEsol single points on r²SCAN's structures, in VASP, 3 runs (168 atoms): 6,914 to 9,328 s each on 32 vCPUs (AMD EPYC, Intel Xeon).", "RPBE search for the perfect crystal's volume, in VASP (1 atoms): 77 s on 16 vCPUs (Intel Xeon).", "RPBE single points on r²SCAN's structures, in VASP, 3 runs (168 atoms): 5,246 to 9,349 s each on 32 vCPUs (AMD EPYC)."]}